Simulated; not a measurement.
{"material": "MgSe/In₀.₉₃₇₅Al₀.₀₆₂₅As₀.₆₈₇₅P₀.₃₁₂₅ on MgSe(110)", "family": "junctions between semiconductors of different families", "design": {"substrate": "MgSe", "face": "110", "first": "MgSe", "second": "In0.9375Al0.0625As0.6875P0.3125"}, "junction": "MgSe/In₀.₉₃₇₅Al₀.₀₆₂₅As₀.₆₈₇₅P₀.₃₁₂₅ on MgSe(110)", "substrate": "MgSe", "face": "110", "method": "VASP. Each layer is strained to the substrate's lattice and relaxed in r²SCAN+rVV10. Its band edges are HSE06's, plus the shift that spin–orbit coupling gives the valence edge in r²SCAN. A superlattice of the two, relaxed in r²SCAN, lines them up. An alloy's conduction edge is the centre of its lowest unfolded valley. Its valence edge comes from the centre of its cell's three top levels, split again by the standard three-band formula, with its parents' calculated splitting under this strain and the cell's own strength of spin–orbit coupling.", "check_against_measurements": {"summary": "Against 14 measured junctions between families, the barrier for holes missed by 0.38 eV on average and by up to 0.75. Ten have germanium or its tin alloy as one side, six of them from one laboratory, and all ten steps came out too large in size. Only two join a III–V to a II–VI, and both came out about 0.2 eV too small. The other two, with silicon and copper chloride, came out 0.6 eV too small, and silicon-rich layers were left out of these rules after that was seen. Ten were measured on (001), where the offset depends on the interface's make-up, and all were calculated on (110). Barriers for electrons missed by 0.34 on average, their changes were no better than predicting none, and the gaps weren't scored.", "properties": {"barrier for holes": {"bar": "missed, with values 0.38 eV off on average against a bar of 0.34, though its error in a change is 0.17 where predicting no change has 0.49", "least_change_taken_as_resolved": "0.65 eV"}}, "failed": {"barrier for electrons": "an error in a change of 0.34 eV, against a bar of 0.17 and 0.33 for predicting no change"}}, "limits": "The atoms are at rest and the interfaces abrupt. Each layer is taken as coherent and uniform, whether or not it could be grown so. This method's gaps are mostly too small, by up to about 0.3 eV in cubic III–V compounds, 0.5 in cubic II–VI ones and 0.9 in ZnO, so it can close a narrow gap that is really open. Real interfaces between families mix and dope each other, which is left out. Against the centre of the top levels in cells of 256 atoms, in r²SCAN without spin–orbit coupling, an alloy's valence edge was mostly within 0.04 eV, but up to 0.12 too low in alloys of very unlike anions, whose highest, partly localised level lay up to 0.18 above it. The small cell also mixes the valleys, so the conduction edge can lie 0.3 eV above the cell's lowest level, and is then uncertain by about 0.1.", "definition": "A barrier is the step in energy that a carrier meets in passing from the first layer into the second, as the mean of the superlattice's two interfaces. For electrons it is the second layer's conduction edge less the first's, and for holes the first layer's valence edge less the second's.", "barriers_eV": {"HSE06": {"electrons": -0.981, "holes": -1.81}, "HSE06 with spin–orbit coupling": {"electrons": -0.981, "holes": -1.763}}, "alignment_as_calculated": "of type I, with both carriers in the second layer", "first_layer": {"material": "MgSe", "cell": "four atoms", "unstrained_a_by_Vegards_law_A": 5.934, "mean_strain_in_plane_percent": 0.0, "strain_along_growth_axis_percent": -0.0, "mean_tensile_stress_in_plane_GPa": 0.1, "mean_bond_lengths_A": {"Mg–Se": 2.569}, "band_gap_eV": {"HSE06": 3.644, "HSE06 with spin–orbit coupling": 3.523}, "HSE06_valleys_above_conduction_edge_eV": {"Γ": [-0.0], "X": [0.66, 0.66, 0.66], "Δ": [0.85, 0.85, 0.85], "L": [1.62, 1.62, 1.62, 1.62]}, "r2SCAN_splitting_of_top_two_valence_bands_eV": 0.001, "structure_before_relaxing": {"cell_A": [[4.196, 0.0, 0.0], [0.0, 5.934, 0.0], [0.0, 0.0, 4.196]], "symbols": ["Mg", "Se", "Mg", "Se"], "positions_A": [[0.0, 0.0, 1.049], [0.0, 1.484, 3.147], [2.098, 2.967, 3.147], [2.098, 4.45, 1.049]]}, "structure_after_relaxing": {"cell_A": [[4.196, 0.0, 0.0], [0.0, 5.934, 0.0], [0.0, 0.0, 4.196]], "symbols": ["Mg", "Se", "Mg", "Se"], "positions_A": [[0.0, 0.0, 1.049], [0.0, 1.484, 3.147], [2.098, 2.967, 3.147], [2.098, 4.45, 1.049]]}}, "second_layer": {"material": "In0.9375Al0.0625As0.6875P0.3125", "cell": "one special quasirandom structure of 32 atoms", "unstrained_a_by_Vegards_law_A": 5.997, "mean_strain_in_plane_percent": -1.05, "strain_along_growth_axis_percent": 0.73, "mean_tensile_stress_in_plane_GPa": -1.2, "mean_bond_lengths_A": {"Al–As": 2.47, "Al–P": 2.389, "In–As": 2.615, "In–P": 2.552}, "band_gap_eV": {"HSE06": 0.854, "HSE06 with spin–orbit coupling": 0.78}, "HSE06_valleys_above_conduction_edge_eV": {"Γ": [0.0], "L": [1.02, 1.02, 0.86, 0.87], "X": [1.27, 1.27, 1.17], "Δ": [1.35, 1.35, 1.24]}, "splitting_of_top_two_valence_bands_from_its_parents_under_this_strain_eV": 0.069, "small_cells_own_highest_level_above_the_valence_edge_eV": 0.003, "structure_before_relaxing": {"cell_A": [[8.392, 0.0, 0.0], [0.0, 11.868, 0.0], [0.0, 0.0, 8.535]], "symbols": ["In", "As", "In", "As", "In", "P", "In", "P", "In", "As", "In", "As", "In", "As", "In", "As", "In", "P", "In", "As", "In", "P", "In", "As", "In", "As", "In", "As", "Al", "As", "In", "P"], "positions_A": [[0.0, 0.0, 1.067], [0.0, 1.484, 3.201], [2.098, 2.967, 3.201], [2.098, 4.45, 1.067], [0.0, 0.0, 5.334], [0.0, 1.484, 7.468], [2.098, 2.967, 7.468], [2.098, 4.45, 5.334], [0.0, 5.934, 1.067], [0.0, 7.418, 3.201], [2.098, 8.901, 3.201], [2.098, 10.384, 1.067], [0.0, 5.934, 5.334], [0.0, 7.418, 7.468], [2.098, 8.901, 7.468], [2.098, 10.384, 5.334], [4.196, 0.0, 1.067], [4.196, 1.484, 3.201], [6.294, 2.967, 3.201], [6.294, 4.45, 1.067], [4.196, 0.0, 5.334], [4.196, 1.484, 7.468], [6.294, 2.967, 7.468], [6.294, 4.45, 5.334], [4.196, 5.934, 1.067], [4.196, 7.418, 3.201], [6.294, 8.901, 3.201], [6.294, 10.384, 1.067], [4.196, 5.934, 5.334], [4.196, 7.418, 7.468], [6.294, 8.901, 7.468], [6.294, 10.384, 5.334]]}, "structure_after_relaxing": {"cell_A": [[8.392, 0.0, 0.0], [0.0, 11.868, 0.0], [0.0, 0.0, 8.543]], "symbols": ["In", "As", "In", "As", "In", "P", "In", "P", "In", "As", "In", "As", "In", "As", "In", "As", "In", "P", "In", "As", "In", "P", "In", "As", "In", "As", "In", "As", "Al", "As", "In", "P"], "positions_A": [[0.003, 0.058, 1.022], [0.006, 1.502, 3.226], [2.16, 2.993, 3.273], [2.105, 4.4, 1.06], [-0.043, 0.017, 5.381], [0.005, 1.508, 7.448], [2.121, 2.956, 7.407], [2.207, 4.494, 5.349], [-0.003, 5.93, 1.068], [-0.006, 7.408, 3.218], [2.12, 8.904, 3.221], [2.117, 10.386, 1.061], [0.046, 5.883, 5.339], [-0.006, 7.408, 7.46], [2.126, 8.894, 7.457], [2.106, 10.417, 5.345], [4.194, 0.09, 1.066], [4.195, 1.472, 3.219], [6.239, 2.967, 3.229], [6.287, 4.405, 1.059], [4.236, 0.048, 5.341], [4.196, 1.475, 7.459], [6.279, 2.931, 7.449], [6.191, 4.502, 5.349], [4.198, 5.947, 1.062], [4.196, 7.314, 3.322], [6.267, 8.931, 3.27], [6.275, 10.38, 1.062], [4.15, 5.884, 5.345], [4.196, 7.312, 7.356], [6.26, 8.921, 7.41], [6.282, 10.413, 5.346]]}}, "superlattice_before_relaxing": {"cell_A": [[8.392, 0.0, 0.0], [0.0, 11.868, 0.0], [0.0, 0.0, 33.869]], "symbols": ["Mg", "Se", "Mg", "Se", "Mg", "Se", "Mg", "Se", "Mg", "Se", "Mg", "Se", "Mg", "Se", "Mg", "Se", "Mg", "Se", "Mg", "Se", "Mg", "Se", "Mg", "Se", "Mg", "Se", "Mg", "Se", "Mg", "Se", "Mg", "Se", "Mg", "Se", "Mg", "Se", "Mg", "Se", "Mg", "Se", "Mg", "Se", "Mg", "Se", "Mg", "Se", "Mg", "Se", "Mg", "Se", "Mg", "Se", "Mg", "Se", "Mg", "Se", "Mg", "Se", "Mg", "Se", "Mg", "Se", "Mg", "Se", "In", "As", "In", "As", "In", "P", "In", "P", "In", "As", "In", "As", "In", "As", "In", "As", "In", "P", "In", "As", "In", "P", "In", "As", "In", "As", "In", "As", "Al", "As", "In", "P", "In", "As", "In", "As", "In", "P", "In", "P", "In", "As", "In", "As", "In", "As", "In", "As", "In", "P", "In", "As", "In", "P", "In", "As", "In", "As", "In", "As", "Al", "As", "In", "P"], "positions_A": [[8.392, 0.0, 1.049], [8.392, 1.484, 3.147], [2.098, 2.967, 3.147], [2.098, 4.45, 1.049], [8.392, 0.0, 5.245], [8.392, 1.484, 7.343], [2.098, 2.967, 7.343], [2.098, 4.45, 5.245], [8.392, 0.0, 9.441], [8.392, 1.484, 11.539], [2.098, 2.967, 11.539], [2.098, 4.45, 9.441], [8.392, 0.0, 13.637], [8.392, 1.484, 15.735], [2.098, 2.967, 15.735], [2.098, 4.45, 13.637], [8.392, 5.934, 1.049], [8.392, 7.418, 3.147], [2.098, 8.901, 3.147], [2.098, 10.384, 1.049], [8.392, 5.934, 5.245], [8.392, 7.418, 7.343], [2.098, 8.901, 7.343], [2.098, 10.384, 5.245], [8.392, 5.934, 9.441], [8.392, 7.418, 11.539], [2.098, 8.901, 11.539], [2.098, 10.384, 9.441], [8.392, 5.934, 13.637], [8.392, 7.418, 15.735], [2.098, 8.901, 15.735], [2.098, 10.384, 13.637], [4.196, 0.0, 1.049], [4.196, 1.484, 3.147], [6.294, 2.967, 3.147], [6.294, 4.45, 1.049], [4.196, 0.0, 5.245], [4.196, 1.484, 7.343], [6.294, 2.967, 7.343], [6.294, 4.45, 5.245], [4.196, 0.0, 9.441], [4.196, 1.484, 11.539], [6.294, 2.967, 11.539], [6.294, 4.45, 9.441], [4.196, 0.0, 13.637], [4.196, 1.484, 15.735], [6.294, 2.967, 15.735], [6.294, 4.45, 13.637], [4.196, 5.934, 1.049], [4.196, 7.418, 3.147], [6.294, 8.901, 3.147], [6.294, 10.384, 1.049], [4.196, 5.934, 5.245], [4.196, 7.418, 7.343], [6.294, 8.901, 7.343], [6.294, 10.384, 5.245], [4.196, 5.934, 9.441], [4.196, 7.418, 11.539], [6.294, 8.901, 11.539], [6.294, 10.384, 9.441], [4.196, 5.934, 13.637], [4.196, 7.418, 15.735], [6.294, 8.901, 15.735], [6.294, 10.384, 13.637], [0.003, 0.058, 17.806], [0.006, 1.502, 20.01], [2.16, 2.993, 20.056], [2.105, 4.4, 17.844], [8.349, 0.017, 22.165], [0.005, 1.508, 24.231], [2.121, 2.956, 24.191], [2.207, 4.494, 22.133], [8.389, 5.93, 17.852], [8.386, 7.408, 20.002], [2.12, 8.904, 20.005], [2.117, 10.386, 17.845], [0.046, 5.883, 22.123], [8.386, 7.408, 24.244], [2.126, 8.894, 24.241], [2.106, 10.417, 22.129], [4.194, 0.09, 17.85], [4.195, 1.472, 20.003], [6.239, 2.967, 20.013], [6.287, 4.405, 17.843], [4.236, 0.048, 22.125], [4.196, 1.475, 24.243], [6.279, 2.931, 24.233], [6.191, 4.502, 22.133], [4.198, 5.947, 17.846], [4.196, 7.314, 20.106], [6.267, 8.931, 20.054], [6.275, 10.38, 17.846], [4.15, 5.884, 22.129], [4.196, 7.312, 24.14], [6.26, 8.921, 24.194], [6.282, 10.413, 22.13], [0.003, 0.058, 26.349], [0.006, 1.502, 28.553], [2.16, 2.993, 28.599], [2.105, 4.4, 26.387], [8.349, 0.017, 30.707], [0.005, 1.508, 32.774], [2.121, 2.956, 32.734], [2.207, 4.494, 30.676], [8.389, 5.93, 26.395], [8.386, 7.408, 28.545], [2.12, 8.904, 28.548], [2.117, 10.386, 26.388], [0.046, 5.883, 30.666], [8.386, 7.408, 32.787], [2.126, 8.894, 32.783], [2.106, 10.417, 30.672], [4.194, 0.09, 26.392], [4.195, 1.472, 28.545], [6.239, 2.967, 28.555], [6.287, 4.405, 26.385], [4.236, 0.048, 30.668], [4.196, 1.475, 32.786], [6.279, 2.931, 32.775], [6.191, 4.502, 30.675], [4.198, 5.947, 26.389], [4.196, 7.314, 28.648], [6.267, 8.931, 28.597], [6.275, 10.38, 26.389], [4.15, 5.884, 30.672], [4.196, 7.312, 32.682], [6.26, 8.921, 32.736], [6.282, 10.413, 30.673]]}, "superlattice_after_relaxing": {"cell_A": [[8.392, 0.0, 0.0], [0.0, 11.868, 0.0], [0.0, 0.0, 33.869]], "symbols": ["Mg", "Se", "Mg", "Se", "Mg", "Se", "Mg", "Se", "Mg", "Se", "Mg", "Se", "Mg", "Se", "Mg", "Se", "Mg", "Se", "Mg", "Se", "Mg", "Se", "Mg", "Se", "Mg", "Se", "Mg", "Se", "Mg", "Se", "Mg", "Se", "Mg", "Se", "Mg", "Se", "Mg", "Se", "Mg", "Se", "Mg", "Se", "Mg", "Se", "Mg", "Se", "Mg", "Se", "Mg", "Se", "Mg", "Se", "Mg", "Se", "Mg", "Se", "Mg", "Se", "Mg", "Se", "Mg", "Se", "Mg", "Se", "In", "As", "In", "As", "In", "P", "In", "P", "In", "As", "In", "As", "In", "As", "In", "As", "In", "P", "In", "As", "In", "P", "In", "As", "In", "As", "In", "As", "Al", "As", "In", "P", "In", "As", "In", "As", "In", "P", "In", "P", "In", "As", "In", "As", "In", "As", "In", "As", "In", "P", "In", "As", "In", "P", "In", "As", "In", "As", "In", "As", "Al", "As", "In", "P"], "positions_A": [[8.394, 0.016, 0.984], [8.392, 1.409, 3.151], [2.097, 2.881, 3.155], [2.101, 4.39, 1.074], [8.392, -0.067, 5.241], [8.392, 1.43, 7.327], [2.098, 2.911, 7.321], [2.098, 4.397, 5.228], [8.391, -0.057, 9.419], [8.392, 1.425, 11.515], [2.098, 2.904, 11.501], [2.098, 4.396, 9.414], [8.391, -0.08, 13.596], [8.392, 1.424, 15.683], [2.096, 2.921, 15.69], [2.097, 4.391, 13.587], [8.389, 5.872, 1.11], [8.391, 7.375, 3.183], [2.098, 8.845, 3.147], [2.102, 10.375, 1.076], [8.391, 5.877, 5.258], [8.391, 7.368, 7.341], [2.099, 8.843, 7.327], [2.099, 10.327, 5.238], [8.391, 5.875, 9.424], [8.391, 7.362, 11.513], [2.099, 8.835, 11.493], [2.098, 10.333, 9.413], [8.391, 5.863, 13.595], [8.39, 7.389, 15.667], [2.1, 8.873, 15.682], [2.098, 10.324, 13.572], [4.194, 0.008, 1.004], [4.195, 1.414, 3.158], [6.294, 2.874, 3.182], [6.291, 4.391, 1.119], [4.196, -0.066, 5.245], [4.195, 1.429, 7.331], [6.293, 2.909, 7.328], [6.293, 4.399, 5.243], [4.195, -0.056, 9.423], [4.195, 1.424, 11.522], [6.293, 2.902, 11.492], [6.293, 4.398, 9.413], [4.195, -0.08, 13.605], [4.194, 1.436, 15.687], [6.295, 2.914, 15.659], [6.294, 4.394, 13.569], [4.198, 5.882, 1.051], [4.197, 7.371, 3.141], [6.294, 8.851, 3.118], [6.29, 10.371, 1.025], [4.196, 5.882, 5.233], [4.196, 7.363, 7.329], [6.292, 8.845, 7.32], [6.292, 10.325, 5.222], [4.195, 5.877, 9.421], [4.196, 7.357, 11.52], [6.292, 8.838, 11.501], [6.293, 10.331, 9.414], [4.196, 5.861, 13.61], [4.197, 7.388, 15.69], [6.292, 8.88, 15.714], [6.293, 10.322, 13.59], [0.003, -0.012, 17.981], [0.006, 1.604, 20.039], [2.163, 3.1, 20.044], [2.108, 4.418, 17.784], [8.349, 0.098, 22.185], [0.006, 1.58, 24.256], [2.121, 3.028, 24.212], [2.208, 4.563, 22.151], [8.387, 5.913, 17.926], [8.385, 7.484, 20.004], [2.12, 8.988, 19.994], [2.117, 10.366, 17.775], [0.047, 5.954, 22.128], [8.387, 7.477, 24.256], [2.126, 8.968, 24.255], [2.104, 10.488, 22.135], [4.193, 0.032, 17.998], [4.198, 1.567, 20.024], [6.239, 3.08, 19.972], [6.282, 4.42, 17.734], [4.235, 0.128, 22.143], [4.197, 1.549, 24.264], [6.28, 3.005, 24.245], [6.19, 4.569, 22.134], [4.199, 5.935, 17.965], [4.195, 7.396, 20.147], [6.266, 9.013, 20.077], [6.274, 10.362, 17.829], [4.148, 5.953, 22.156], [4.197, 7.385, 24.161], [6.263, 8.993, 24.215], [6.284, 10.49, 22.155], [0.004, 0.126, 26.37], [0.007, 1.565, 28.578], [2.158, 3.064, 28.619], [2.105, 4.473, 26.408], [8.35, 0.105, 30.752], [0.007, 1.543, 32.848], [2.124, 2.943, 32.663], [2.207, 4.575, 30.694], [8.387, 6.002, 26.414], [8.387, 7.474, 28.573], [2.119, 8.977, 28.577], [2.118, 10.454, 26.41], [0.048, 5.977, 30.719], [8.383, 7.39, 32.912], [2.117, 8.85, 32.726], [2.106, 10.491, 30.71], [4.195, 0.161, 26.412], [4.197, 1.542, 28.565], [6.244, 3.041, 28.586], [6.286, 4.474, 26.407], [4.237, 0.135, 30.699], [4.196, 1.494, 32.849], [6.277, 2.926, 32.728], [6.191, 4.587, 30.706], [4.199, 6.02, 26.409], [4.198, 7.386, 28.666], [6.271, 9.004, 28.617], [6.275, 10.45, 26.41], [4.147, 5.976, 30.701], [4.198, 7.296, 32.762], [6.27, 8.87, 32.647], [6.285, 10.488, 30.695]]}, "run_times": ["r²SCAN+rVV10 relaxation of a strained layer in VASP, 2 runs (4 to 32 atoms): 88 to 1,845 s each on 16 vCPUs (AMD EPYC).", "r²SCAN and HSE06 levels of a strained layer in VASP, 2 runs (4 to 32 atoms): 79 to 2,283 s each on 16 vCPUs (AMD EPYC, Intel Xeon).", "r²SCAN levels of a strained layer, without and with spin–orbit coupling, in VASP, 2 runs (4 to 32 atoms): 44 to 850 s each on 16 vCPUs (AMD EPYC, Intel Xeon).", "r²SCAN relaxation of the superlattice in VASP (128 atoms): 2,775 s on 60 vCPUs (Intel Xeon)."]}